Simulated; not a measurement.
{"material": "amorphous Si₇₀Al₃₀ oxynitride with 35% N", "nominal_atomic_percent": {"Al": 11.65, "N": 21.4, "O": 39.75, "Si": 27.19}, "how_its_cells_were_made": "The learned potential PET-MAD-S 1.6 cooled 6 melts of about 103 atoms (starting temperature 3600 to 4200 K) at 80 to 93 K/ps, with its pressure corrected to DFT's, to 45% of their starting temperature, and then to 300 K in a few ps. VASP, in r²SCAN+rVV10 without spin, then relaxed each glass's atoms and volume at 0 K. Springs kept the hot anions from pairing. So fast a quench leaves more disorder than a real glass has, and the composition may really crystallise or unmix.", "cells": 6, "density": {"method": "The volume that VASP's r²SCAN+rVV10 gave after the learned potential's quench.", "known_error": "It was 4% from the measured density (root mean square) in 45 oxide glasses and dense films.", "g_per_cm3": 2.82}, "thermal_conductivity": {"method": "Calculated by the harmonic theory of Allen and Feldman, in r²SCAN+rVV10 without spin, by our plane-wave PAW DFT code. That relaxed each cell's atoms again at its volume, to 0.003 eV/Å, and found its force constants by perturbation theory, at 500 eV and Γ. They were interpolated to 4×4×4 wavevectors, with the long-ranged forces of the Born charges. A mode's diffusivity sums its couplings to the others by the heat flux, and we gave that sum's delta function a Gaussian's standard deviation of 1.6 meV, which is four spacings of the lower half of the modes. The modes have Bose–Einstein statistics, and the structure is frozen at every temperature. Anharmonicity, the long free paths of sound waves, any electrons' heat and a film's interfaces are left out.", "known_error": "It usually reads low, and it failed its check on films. For about 55 bulk oxide glasses at room temperature, it gave a median 0.8 of the measured value, and 0.65 to 1.1 for eight in ten. About a quarter of those were measured as diffusivities, which we multiplied by our own heat capacities. For 19 oxide and nitride films the median was 0.8 too, but that range was 0.5 to 1.6, and it predicted the changes between one laboratory's films no better than assuming none. In–Zn and In–Ga–Zn oxides read 0.45 to 0.75, and no oxide of Hf or Zr could be checked. Other temperatures are nearly unchecked, and the cold values can be much lower still, as Si₃N₄'s was at 100 K.", "numerical_tests": "In tests on three to fourteen oxide cells each, other k-points, a higher cutoff or HSE06 moved the value at 300 K by under 2%. Twice the atoms moved Al₂O₃'s by 2%, and SiO₂'s by −1 ± 8%. VASP's force constants, with our own sum, agreed within 3% in two cells.", "at_300_k_w_per_m_k": 1.14, "its_standard_error_over_the_cells": 0.02, "by_cell_at_300_k_w_per_m_k": {"1": 1.24, "2": 1.12, "3": 1.15, "4": 1.12, "5": 1.06, "6": 1.15}, "thermal_diffusivity_at_300_k_mm2_per_s": 0.554, "by_temperature_w_per_m_k": {"100 K": 0.469, "150 K": 0.717, "200 K": 0.902, "250 K": 1.04, "300 K": 1.14, "400 K": 1.28, "500 K": 1.37, "600 K": 1.42}}, "minimum_thermal_conductivity": {"method": "Cahill and Pohl's formula, for comparison, with the speeds of sound from Voigt's averages of VASP's r²SCAN+rVV10 elastic constants. For those a learned potential proposed how the ions follow a strain.", "known_error": "For about 75 oxides and nitrides, the value at 300 K was a median 1.0 times the measured one, and 0.7 to 1.6 for eight in ten. Such cells' Young's moduli average about a fifth under the measured ones, so the speeds are probably a tenth low.", "longitudinal_and_transverse_speeds_km_per_s": [8.02, 4.54], "at_300_k_w_per_m_k": 1.4, "at_high_temperature_w_per_m_k": 1.8}, "thermodynamics": {"method": "Our harmonic sums over the same r²SCAN+rVV10 modes of our DFT code, at constant volume.", "known_error": "They weren't checked against measurements. They leave out anharmonicity, expansion, the glass transition and the configurational entropy.", "heat_capacity_j_per_g_k": {"100 K": 0.216, "150 K": 0.374, "200 K": 0.513, "250 K": 0.632, "300 K": 0.732, "400 K": 0.88, "500 K": 0.977, "600 K": 1.04}, "vibrational_entropy_at_300_k_j_per_k_and_mole_of_atoms": 12.3, "zero_point_energy_mev_per_atom": 103.0}, "vibrations": {"method": "Our sums over the same harmonic r²SCAN+rVV10 modes and Allen–Feldman diffusivities of our DFT code, with the cells pooled. A participation ratio is 1 where all atoms share a mode's energy equally.", "known_error": "They weren't checked against measurements. In four cells of various glasses, VASP's wavenumbers agreed within about 5 cm⁻¹ (root mean square). So small a cell describes the lowest band poorly, and overstates a localised mode's participation ratio.", "columns": ["per cent of the modes", "their mean diffusivity in mm²/s", "per cent of the conductivity at 300 K", "their mean participation ratio at Γ", "per cent of the infrared intensity at Γ, by the Born charges of every cell"], "by_wavenumber_per_cm": {"0 to 100": [2.5, 1.291, 9.9, 0.36, 0.2], "100 to 200": [10.2, 0.785, 23.4, 0.48, 0.8], "200 to 300": [12.9, 0.658, 23.0, 0.47, 2.0], "300 to 400": [13.7, 0.558, 18.5, 0.48, 5.0], "400 to 500": [11.3, 0.435, 10.4, 0.46, 8.0], "500 to 600": [8.1, 0.381, 5.5, 0.39, 6.2], "600 to 700": [8.3, 0.329, 4.0, 0.34, 8.9], "700 to 800": [7.9, 0.232, 2.1, 0.28, 11.9], "800 to 900": [6.7, 0.182, 1.1, 0.2, 15.8], "900 to 1000": [6.1, 0.198, 0.8, 0.15, 17.0], "1000 to 1100": [6.8, 0.216, 0.8, 0.16, 14.5], "1100 to 1200": [4.6, 0.254, 0.5, 0.12, 8.8], "1200 to 1300": [0.7, 0.159, 0.0, 0.05, 0.6], "1300 to 1400": [0.1, 0.038, 0.0, 0.02, 0.2]}}, "dielectric_response": {"method": "Perturbation theory in r²SCAN+rVV10 by our DFT code, on a shifted 2×2×2 mesh, with the ions' part from the harmonic modes at Γ. One soft mode can dominate that part in a cell, so these are medians over every cell.", "known_error": "These weren't themselves checked against measurements. In 356 oxide cells both constants were a median 2% above those of a method in VASP, whose static constant erred by about 25% against measured oxides. That one was 1.6 to 1.8 times too high for five of nine films with much La or Zr, and only 0.4 to 0.6 of the four highest measured constants, those of Nb₂O₅, SrTa₂O₆, LaLuO₃ and a bismuth borate.", "electronic_dielectric_constant": 3.01, "static_dielectric_constant": 6.67, "mean_born_charges_e": {"Al": 2.77, "N": -2.16, "O": -1.83, "Si": 3.2}}, "run_times": ["r²SCAN+rVV10 relaxation, perturbation theory with a field and Allen–Feldman sums in our DFT code, 6 runs (103 atoms): 395 to 426 s each on 16 vCPUs (AMD EPYC)."]}